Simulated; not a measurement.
{"formula": "Zr2Rh3Zn2", "space_group": "C2/m", "property": "optical response and colour of a metal", "method": {"name": "r²SCAN", "program": "dft", "known_error": "In our tests on 21 metals, its reflectance near 633 nm missed the measured one by 4 percentage points in the median, but by 19 to 28 in copper, TiN and AuAl₂, and in an earlier test by 38 in VN."}, "notes": ["The spectrum is that of independent particles, without local fields or spin–orbit coupling. The free electrons' damping isn't calculated, but taken as 0.1 eV. The transitions between bands are smeared by 0.1 eV, and their lifetimes, which would smooth peaks and dips, are left out.", "A reflectance is a flat surface's at normal incidence, and the colour is that of its mirror reflection in daylight. They and ε are means over polarisations. The film is free-standing and has that mean ε, and the sunlight is AM1.5G. The sphere is far smaller than the wavelength, and a value for a range is a mean over photon energy. The dip is the lowest clear local minimum from 390 to 750 nm, and its place is only rough.", "The lowest plasmon is taken as the first energy at which ε₁ rises through zero with an ε₂ under 2, or under 5 if that zero is sharp. The strongest peak of energy loss can lie far higher. Over 8 eV ε₁ often grazes zero, so the plasmon can be many eV wide, and another zero could have counted. Its energy hasn't been tested against measurement."], "values": {"unscreened_plasma_energy_of_free_electrons_eV": 3.81, "least_unscreened_plasma_energy_over_polarisations_eV": 3.73, "polarisation_of_plasmon_and_onset": "none, as they are those of the mean ε", "lowest_plasmon_eV": 13.19, "interband_onset_eV": null, "reflectance_percent": {"450 nm": 44, "550 nm": 47, "633 nm": 52, "650 nm": 53}, "permittivity_at_633_nm": {"ε1": 2.1, "ε2": 20}, "dip_in_reflectance": {"wavelength_nm": 480, "reflectance_percent": 43}, "interband_ε2": {"0.5 eV": 36, "0.75 eV": 37, "1 eV": 27, "1.25 eV": 28, "1.5 eV": 25, "2 eV": 19, "3 eV": 15, "5 eV": 12}, "colour_CIELAB": {"L*": 75, "a*": 3, "b*": 4, "C*": 5}, "sunlight_absorbed_by_an_opaque_piece_percent": 47, "daylight_through_a_10_nm_film_percent": 27, "width_of_hyperbolic_range_eV": 0.0, "absorption_of_a_small_sphere_in_water_um2_per_um3": {"400 to 700 nm": 13, "700 to 1350 nm": 5.0}, "mean_interband_ε2_from_800_to_2500_nm": 31}, "structure": {"cell": {"a": 7.894, "b": 4.519, "c": 7.476, "beta": 121.08}, "sites": [["Zr", "4i", 0.2488, 0, 0.8292], ["Rh", "2a", 0, 0, 0], ["Rh", "4i", 0.461, 0, 0.2602], ["Zn", "4i", 0.1987, 0, 0.3985]], "relaxed_in": "r²SCAN", "starting_structure": "a calculated one from the Alexandria database"}, "ground_state": {"method": "r²SCAN", "program": "dft", "energy_above_hull_meV_per_atom": 76, "magnetic_order": "none"}, "notes_on_the_results": {"notes": ["The free electrons' plasma energy is 3.81 eV (3.9 at 16° from a, 3.8 along b and 3.7 at 47° from c). The mean ε₁ first rises through zero at 0.88 eV, but with an ε₂ of 31 that is too damped to count as a plasmon. The lowest zero that is sharp, or has little loss, is the plasmon at 13.19 eV.", "Up to 8 eV, the mean ε₂ of the transitions between bands has local peaks of 42 at 0.6 eV and 19 at 3.9 eV. It is already over 1 at 0.3 eV, the lowest energy that is looked at, so no onset is given. A clear window, in which it stays under 1 just above the plasmon, is looked for only where the plasmon lies under 5 eV.", "At 633 nm, by axis, ε is −1.1 + 21i at 17° from a, 1.7 + 19i at 14° from c and 5.7 + 21i along b. Depending on the polarisation, the reflectance runs from 49 to 57%, a contrast of 8 points.", "The absorption of a small sphere of it in water has no strong, clear peak between 0.5 and 5 eV, but rises to 46 μm² per μm³ by 5 eV. The sphere's plasmon needs ε₁ near −3.5 and a small ε₂.", "From 1.37 eV to 2.26 eV, ε₁ is negative for one polarisation and positive for another, and that is the widest of several such stretches. But to count as hyperbolic it has to be larger in size than ε₂ in both, and no such range is 0.05 eV wide. Within that stretch it comes nearest at 1.56 eV, where ε is −2.6 + 23i at 20° from c and 10 + 28i at 51° from a."]}, "run_times": {"this_property": ["r²SCAN single point with independent-particle optics (7 atoms, 576 k-points, 288-point k-mesh for the optics, 110 bands, k·p interpolation between the k-points): 2.2 min on 4 vCPUs (Intel Xeon)."]}}